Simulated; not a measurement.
{"formula": "LiInMo3O8", "space_group": "P3m1", "property": "point defect", "of": {"defect": "In vacancy"}, "method": {"name": "r²SCAN supercell at one k-point, searched from several starting structures in PBEsol, corrected for its size, and set against HSE06's band edges", "program": "VASP 6.6.1, with our DFT code for the band edges and the permittivity, and pydefect 0.10.1 for the correction", "known_error": "This sort of defect wasn't checked systematically, but donors' levels deeper than 0.1 eV were 0.4 eV from measured ones on average, and anion vacancies' 0.6 eV, and localised holes were up to 0.8 eV too deep; formation energies were 0.5 eV off for Schottky and Frenkel pairs, nearly all in halides, and a like calculation of neutral oxygen vacancies was 0.8 eV off."}, "notes": ["Charges from +1 to −3 were calculated, in a supercell of 78 atoms whose images lie 9.9 Å apart. There, at one mean-value k-point, away from Γ, VASP relaxed 29 defect structures with PBEsol, and then, with r²SCAN, the best at each charge that the defect held. A relaxation stops, often at its first step in the second functional, once it is predicted to gain under 4 meV more in the first or 8 meV in the second, and that gain is counted. One that runs out of steps may have up to 50 meV left. The size correction (after Kumagai and Oba) uses a static permittivity of 8.5 to 16.1 by axis.", "At a charge of −1 or above, the vacancy's holes can bond the anions around it in many ways. So further starting structures brought those anions together, or moved one towards the empty site. The most promising new structures, if any, were also relaxed in r²SCAN, and count where it finds them clearly lower. A still lower one isn't ruled out.", "The remaining notes are on the crystal's structure and ground state.", "The gap in r²SCAN is typically 20 to 30% too narrow, by our tests."], "caution": "Some of these results are doubtful; see the notes after them.", "values": {"host_band_gap_eV": 2.68, "stable_charges": null, "transition_levels": [{"charges": "-1/-2", "above_valence_band_eV": null, "below_conduction_band_eV": null}, {"charges": "-2/-3", "above_valence_band_eV": null, "below_conduction_band_eV": null}], "formation_energy_with_fermi_level_at_valence_band_top_eV": {"-1": null, "-2": null, "-3": 7.79}, "formation_energy_with_fermi_level_in_mid_gap_eV": null, "growth_for_these_energies": {"favours_the_defect": "most", "chemical_potentials_from_elements_at_0_K_eV": {"In": -1.6}, "in_equilibrium_with": ["solid MoO₂ from the Materials Project", "solid Li₂MoO₄ from the Materials Project", "solid Mo₄O₁₁ from OQMD"]}, "opposite_growth": {"chemical_potentials_from_elements_at_0_K_eV": {"In": 0.0}, "in_equilibrium_with": ["elemental In"], "adds_to_formation_energy_eV": 1.6}, "unpaired_electrons": {"-2": 1, "-3": 0}}, "structure": {"cell": {"a": 5.737, "c": 5.02}, "sites": [["Li", "1a", 0, 0, 0], ["In", "1b", "1/3", "2/3", 0.0331], ["Mo", "3d", 0.813, 0.187, 0.555], ["O", "1a", 0, 0, 0.3604], ["O", "1c", "2/3", "1/3", 0.8352], ["O", "3d", 0.1587, 0.8413, 0.7795], ["O", "3d", 0.5007, 0.4993, 0.3174]], "relaxed_in": "r²SCAN", "starting_structure": "a calculated one from the Materials Project"}, "ground_state": {"method": "r²SCAN", "program": "our DFT code", "energy_above_hull_meV_per_atom": 0, "magnetic_order": "none"}, "notes_on_the_results": {"notes": ["Aligned by the mean electrostatic potential, HSE06's valence-band top lies 0.56 eV below r²SCAN's, and its conduction-band bottom 0.39 eV above r²SCAN's, whose gap is 1.73 eV with the supercell's settings. Unless it is said below, a deep level stays put while those edges move, so its depth changes by that edge's shift.", "It isn't known whether the defect can turn positive.", "At a charge of −3, its 6 nearest O (at first 2.15 to 2.19 Å away) move about 0.1 Å outwards. At a charge of −2 the defect has the localised hole. 35% of its orbital is on one Mo, with 35% in all on two more Mo nearby. The first Mo's 6 bonds to O, of 1.96 to 2.11 Å, shorten by between 0.01 and 0.06 Å.", "The following capture's numbers are only for information, and aren't settled, since the energy of one of its two charges isn't. At a charge of −2 the defect can capture an electron from the conduction-band bottom, which frees 1.37 eV. The atoms then move, by 1.5 amu^½ Å in mass-weighted distance, and give 0.58 eV to phonons, so the emission peaks at 0.79 eV. Of that relaxation, 0.16 eV is the correction for the cell's size, mostly for the ions' polarisation beyond it. The motion and its forces are only those within the cell. By the forces that set off that motion, the phonons' mean energy is 65 meV, and so the Huang–Rhys factor is 8.9. That makes the band 0.46 eV wide at half its height in the cold, and 0.49 eV at 300 K. The two states' parabolas cross 0.27 eV up, which is the classical barrier to capture without light. Any error in HSE06's gap passes into these energies.", "These further numbers aren't settled. States at a charge of +1, 0 and −1 aren't counted, since this method can't put a further, loosely held hole on the same footing as the trapped first one. If they are counted, then by r²SCAN's own states, at +1, 0, −1 and −3, without the trapped one, (+1/0) lies 0.83 eV above the valence-band top, (0/−1) lies 1.33 eV above the valence-band top and (−1/−3) lies 1.10 eV below the conduction-band bottom. The formation energy in mid-gap is then 3.29 eV, under the conditions of growth that favour the defect most.", "The charge −2 may not be stable, since r²SCAN's own state with two holes binds each more deeply, so its energy and levels aren't settled. That charge may be the lowest in mid-gap, so the energy there isn't settled. With the Fermi level at the valence-band top, Li on In's site and a distant vacancy of Li together cost 1.9 eV less, so there this vacancy may turn into such a pair. With the Fermi level at the valence-band top, Mo on In's site and a distant vacancy of Mo together cost 6.8 eV less, so there this vacancy may turn into such a pair. Whether a charge more positive than −1 is stable isn't known, since that turns on an energy that this method can't give.", "These numbers aren't settled, and are only for information. The charges that came out stable are 0, −1, −2 and −3. With the Fermi level at the valence-band top, the formation energy came out at 6.05 eV or less at a charge of 0, 6.23 eV or less at −1 and 6.48 eV at −2. A bound isn't a run's energy, but that of the next charge with a weakly bound carrier added. A localised carrier's energy is from an orbital of the distorted cell without it, and moves with its band edge from r²SCAN to HSE06. Counted from the valence-band top, the runs put the level (−2/−3) at 1.31 eV. In mid-gap the formation energy came out at 3.77 eV.", "O₂ is taken as no richer than at 1000 K and 1 bar, and all else is at 0 K. With the Fermi level less than 0.08 eV below the conduction-band bottom its energy is below zero, so it would form until it had pushed the Fermi level back.", "The size correction reaches 2.0 eV, so the energy at a charge of −3 is less sure. In such a compound of Mo, HSE06's gap may be too wide as well as too narrow, and the levels' depths err with it. The edges' error also passes into the formation energies of charged states, and of those with a shallow or localised carrier."]}, "run_times": {"this_property": ["Our DFT code, r²SCAN single point (13 atoms, 80 k-points): 7 s on 4 vCPUs (Intel Xeon).", "Our DFT code, HSE06 single point with band energies (13 atoms, 80 k-points, bands at 2 k-points): 38 s on 16 vCPUs (Intel Xeon).", "Our DFT code, r²SCAN single point with band energies (13 atoms, 150 k-points, bands at 4 k-points): 11 s on 4 vCPUs (Intel Xeon).", "Our DFT code, r²SCAN DFPT Γ-point phonons, permittivity and Born charges with their ground state (13 atoms, 150 k-points, further k-points of its own for the field's response): 49 s on 16 vCPUs (Intel Xeon).", "pydefect, finite-size charge corrections, 34 runs: 2 to 5 s each on 4 vCPUs, summing to 83 s.", "Its runs, timed or not, include those on the perfect crystal, and any on an element, but not those behind its hull of competing phases."]}}